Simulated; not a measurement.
{"formula": "MgMnFeO4", "space_group": "P4_122", "property": "magnetic ground state among collinear orders", "method": {"name": "r²SCAN+U (U = 1.7 eV on Mn and 2.5 eV on Fe)", "program": "dft", "known_error": "On oxides and halides with a U in our tests, it told rightly whether a magnet has a net moment or is an antiferromagnet in 158 of 184, missed measured ordered moments by 0.3 μB on average, and gave an order to 10 of 11 that really have none. Its competing phases and elements may have used any of our builds. Put on one zero, their energies agreed within 0.13 meV per atom in nine of ten, but about one magnetic run in fifty ended in another state."}, "notes": ["The moments are spins alone, and a site's is that within a sphere whose radius is about 0.4 of its atom's shortest bond.", "A label such as O1 counts that element's sites, in the structure's order.", "In our tests on oxides, the gap in r²SCAN with a U missed measured ones by 0.5 eV on average, and was about as often too wide as too narrow."], "caution": "Some of these results are doubtful; see the notes after them.", "structure": {"cell": {"a": 5.857, "c": 8.847}, "sites": [["Mg", "4c", 0.2453, 0.2453, 0.375], ["Mn", "4a", 0, 0.2525, 0], ["Fe", "4b", 0.5, 0.2485, 0], ["O", "8d", 0.0287, 0.2436, 0.7525], ["O", "8d", 0.2447, 0.482, 0.9885]], "relaxed_in": "r²SCAN+U (U = 1.7 eV on Mn and 2.5 eV on Fe)", "starting_structure": "a calculated one from the Open Quantum Materials Database"}, "values": {"magnetic_order": "ferrimagnetic", "kind_of_order_is_decided_in_this_method": true, "net_moment_μB_per_formula_unit": 1.0, "magnetisation_T": 0.15, "site_moments_μB": {"Mn": -3.36, "Fe": 3.97, "O1": 0.08, "O2": 0.19}, "list_of_orders": [{"order": "the ground state's order (spins opposed in all of the Fe–Mn pairs at 2.93 Å, all at 3.02 Å and none of the Mn–Mn pairs at 5.30 Å)", "energy_meV_per_magnetic_atom": -36}, {"order": "spins opposed in all of the Fe–Mn pairs at 2.93 Å, none at 3.02 Å and none of the Mn–Mn pairs at 5.30 Å", "energy_meV_per_magnetic_atom": -33}, {"order": "spins opposed in all of the Fe–Mn pairs at 2.93 Å, half at 3.02 Å and half of the Mn–Mn pairs at 5.30 Å", "energy_meV_per_magnetic_atom": -33}, {"order": "parallel spins", "energy_meV_per_magnetic_atom": 0}]}, "ground_state": {"method": "r²SCAN+U", "program": "dft", "energy_above_hull_meV_per_atom": 37}, "notes_on_the_results": {"notes": ["By their coarse meshes of k-points, the list's energies can be several meV off.", "Spins are opposed in all of the Fe–Mn pairs at 2.93 Å and in all at 3.02 Å.", "This is the lowest state found from 37 collinear starts. The list's distances and energies, per Mn or Fe atom, are from rougher runs with fewer k-points, on the structure relaxed from parallel spins. With the two compared states relaxed and with the full k-points, this state lies 37 meV per Mn or Fe atom below parallel spins. The list leaves out further states, from −31 up.", "The electrons with a U may settle in several states, and this is the lowest that a search found in this cell."]}}